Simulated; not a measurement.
{"film": "amorphous InGaZnO₄ of low density (5.53 g/cm³)", "defect": "one added H", "method": "Plane-wave PAW DFT in VASP 6.6.1, with the potentials In_d, Ga_d_GW, Zn, O and H, at 450 eV, in a periodic amorphous cell of about 72 metal atoms, made self-consistent at the one k-point (¼, ¼, ¼). Each run begins with a rough one in PBEsol, which in a charged cell gives a BRMIX warning, as it starts from neutral atoms. Every run is a single point at a structure that r²SCAN relaxed in our DFT code, in a cell that a learned potential had quenched. A defect's structure is a minimum from a search about one site. It needn't be the lowest there, nor its charge the stable one. The cell has one defect for about 100 O, and a uniform background cancels any charge. Its O are matched to the perfect film's by the least movement, which also names any vacant site, and a distance from the defect is from the nearest of that site and its H. r²SCAN and LAK are meta-GGAs, and HSE06 is a screened hybrid. A shift is a core electron's binding energy, as XPS sees it, less its element's mean in the perfect cell. An initial-state shift has no hole, and is that of the depth of r²SCAN's 1s level, for the metals too. A shift with the hole comes from the cost in total energy of taking an electron from one atom's O 1s, In 3d, Ga 2p or Zn 2p shell and out of the cell, while the valence electrons relax, without spin, and the atoms and the other core electrons are held. That cost less the 1s level's depth is set against its mean over eight O, or two atoms of that metal, drawn at random from the perfect cell, and the difference is added to the initial-state shift. A defect's cell is aligned with the perfect one on the levels of the half of the atoms that lie furthest from the defect. The atoms described are any hydroxyl's O, the nearest metal to any H on metal and, where electrons are trapped, the nearby metal or pair of metals whose spheres gain most s electrons in r²SCAN. Beside an H, those must also match the metals that hold the electrons in our DFT code. If that leaves no O or no metal, the most changed one is added, which is that within 4 Å whose 1s level the defect moves most, up or down. In, Ga and Zn count as bonded to O within 2.65, 2.35 and 2.5 Å, and to H within 2.45, 2.2 and 2.25, and H to O within 1.3.", "film's_making": "The film is modelled by 8 cubic, periodic and stoichiometric cells of 168 atoms, with no surface and no hydrogen of their own. A learned potential cooled each from a melt, at 10 K/ps from 1,900 to 700 K, in a swollen box that it then released, which left it less dense, with wider voids. r²SCAN relaxed the cells to zero pressure, though a cube keeps a shear stress of about 1 GPa, and aged them: it put a vacancy (neutral, and +2) or a proton at each O, or a hydride beside each metal atom, relaxed, undid that and relaxed again, and kept any form that was over 0.04 eV lower with no O–O or metal–metal bond. A wider search can still find lower ones. A sputtered or ALD film isn't made so, and its structure may differ.", "known_errors": "An initial-state shift can have the wrong sign beside a defect: in our first 450 or so defects, r²SCAN's hole added 0.4 to 1.0 eV at a hydroxyl, and took 0.3 to 1.0 eV from a metal with trapped electrons, 0.2 ± 0.1 from a hydride's metal and 0.1 ± 0.2 from an O beside a vacancy. Beside a charged defect that was alone, with no free carriers, the shifts would be roughly 0.2 eV higher for each positive charge and lower for each negative one, which can be 100% of them, and that isn't added. The few drawn atoms leave the zero of the shifts with a hole unsure by about 0.04 eV, or 8% of a shift of 0.5 eV. In five defects' cells, a cutoff of 600 eV or four k-points moved r²SCAN's shifts by at most 0.01 eV, or 2% of their mean size. Between gases, such shifts were within about 5% of those of PySCF with all electrons, though each metal had only two or three gases. No larger cell was tried, and no second code has repeated a film.", "lab_check": "Against hydroxyls' measured O 1s shifts in eight crystalline hydroxides and oxyhydroxides, r²SCAN's were 14% (0.16 eV) off on average, mostly too small, which passes our bar of 25%. LAK's and HSE06's were 12% off. In amorphous InGaZnO₄, ZnGa₂O₄ and ZnAl₂O₄, seven separations of O 1s from a metal's line, less the same in that metal's own oxide, were 92% (0.23 eV) off in r²SCAN, which misses that bar, though the sources themselves scatter by 0.1 to 0.3 eV. The shifts of metal–metal bonds in GaSe and InSe had the right sign and were 33% too small, but are too few for a test. No shift at a vacancy or a hydride was checked.", "series": "XPS shifts: added H atoms in amorphous InGaZnO₄ of low density (5.53 g/cm³)", "cell": {"name": "cell 2, site 81", "atoms_with_no_defect": "In24 Ga24 Zn24 O96", "side_Å": 12.94, "film's_density_g/cm³": 5.53}, "charge": "+1", "hydrogen_is": "a hydroxyl", "atoms_within_4_Å_of_the_defect_or_described_below,_by_their_numbers_in_this_cell,_xyz_in_Å": "H 168: 0.00 0.00 0.00; O 81: -0.59 -0.12 -0.78; O 130: 1.04 0.10 1.27; Ga 35: 0.63 1.94 1.39; In 3: 2.42 -1.09 0.11; In 15: -2.24 -1.37 -0.45; In 6: -0.86 1.14 -2.45; O 92: 1.29 -2.30 -1.18; O 77: -1.19 2.12 1.83; Zn 62: -2.07 0.32 2.25; O 124: -3.19 -0.02 0.83; O 164: 0.97 3.17 0.09; Ga 39: 0.28 -1.91 -2.70; Zn 50: 0.83 -0.72 3.25; O 94: -1.40 -2.39 -2.12; O 95: -1.58 -3.02 0.76; O 87: 0.87 2.24 -2.60; O 137: -2.12 2.45 -1.44; Zn 67: 0.11 -3.56 -0.33; O 123: 0.18 -0.40 -3.74; O 139: -0.98 -0.23 3.67; O 82: 3.55 -0.15 -1.42", "atoms": [{"line": "O 1s of atom 81", "is": "a hydroxyl's O", "neighbours_(and_how_many_O_each_metal_has)": "In at 2.10 Å (5 O), In at 2.10 Å (6 O); H at 0.990 Å", "from_the_defect_Å": 0.99, "in_the_perfect_film": "Ga at 1.89 Å (4 O), In at 2.10 Å (5 O), In at 2.11 Å (6 O)", "moved_from_there_Å": 0.33, "initial-state_shift_in_r²SCAN_eV": 0.33, "of_which_the_change_from_the_perfect_film_eV": 0.37, "shift_with_the_hole_eV": {"r²SCAN": 0.87, "LAK": 1.0, "HSE06": 0.89}}, {"line": "In 3d of atom 15", "is": "the most changed metal within 4 Å", "neighbours": "O at 2.09, 2.10, 2.10, 2.12 and 2.15 Å; nearest metal Zn at 3.19 Å", "from_the_defect_Å": 2.67, "in_the_perfect_film": "O at 2.06, 2.10, 2.11, 2.17 and 2.23 Å; nearest metal Zn at 3.05 Å", "moved_from_there_Å": 0.23, "initial-state_shift_in_r²SCAN_eV": 0.02, "of_which_the_change_from_the_perfect_film_eV": -0.25, "shift_with_the_hole_eV": {"r²SCAN": 0.13, "LAK": 0.11, "HSE06": 0.14}}], "other_atoms_within_4_Å": {"columns": "the atom (and its neighbours), its distance from the defect in Å, its initial-state shift in r²SCAN, and the change in that from the perfect film, in eV", "rows": ["O 130 (InGaZn, was InGaZn2) 1.64 0.42 0.23", "Ga 35 (4 O) 2.46 0.15 0.18", "In 3 (5 O) 2.66 0.19 0.14", "In 6 (6 O) 2.83 -0.11 0.07", "O 92 (InGaZn, was InGaZn2) 2.89 0.15 0.00", "O 77 (InGaZn2) 3.05 0.61 0.12", "Zn 62 (3 O, was 4 O) 3.08 0.78 0.23", "O 124 (In2Zn) 3.30 0.03 0.03", "O 164 (Ga2Zn) 3.32 -0.24 0.25", "Ga 39 (4 O) 3.32 -0.16 -0.11", "Zn 50 (4 O) 3.43 -0.42 0.21", "O 94 (InGaZn, was InGaZn2) 3.48 -0.34 -0.27", "O 95 (In2GaZn) 3.49 0.50 0.00", "O 87 (In2Ga) 3.54 -0.23 0.15", "O 137 (In2Ga) 3.55 -0.34 0.11", "Zn 67 (4 O, was 5 O) 3.58 0.18 0.24", "O 123 (In2GaZn, was InGaZn) 3.76 0.03 -0.05", "O 139 (GaZn2) 3.81 0.03 0.09", "O 82 (InZn2) 3.83 0.11 0.06"]}, "initial-state_shifts_in_r²SCAN_of_the_cell's_95_O_other_than_a_hydroxyl's": {"mean_change_from_the_perfect_film_of_the_12_within_4_Å_eV": 0.06, "greatest_eV": {"here": 0.66, "at_the_same_sites_in_the_perfect_film": 0.8}, "number_over_+0.8_eV": {"here": 0, "at_the_same_sites_in_the_perfect_film": 1}}, "rough_addition_to_the_shifts_beside_the_defect_if_it_were_alone,_with_no_background_or_free_carriers,_as_a_point_charge_in_the_film's_calculated_static_permittivity_eV": 0.23, "mean_seconds_for_one_hole_on_16_vCPUs,_with_the_last_two_starting_from_r²SCAN's_orbitals": {"the start in PBEsol": 257, "r²SCAN": 490, "LAK": 549, "HSE06": 2862}, "run_times": ["r²SCAN ground state, with core levels and field gradients, in VASP, 2 runs (168 to 169 atoms): 1,000 to 1,280 s each on 16 vCPUs (AMD EPYC, Intel Xeon).", "single points with a core hole in r²SCAN, then LAK, then HSE06, in VASP, 2 runs (169 atoms): 3,152 to 5,167 s each on 16 vCPUs (Intel Xeon).", "LAK ground state, with core levels and field gradients, in VASP (169 atoms): 960 s on 16 vCPUs (Intel Xeon).", "HSE06 ground state, with core levels and field gradients, in VASP (169 atoms): 4,284 s on 16 vCPUs (AMD EPYC)."]}